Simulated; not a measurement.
{"series": "a molecule that passivates one dangling bond and frees an H atom (at H124, a dangling bond on Si, backed by three Si (a centre of the Pb family)) in a stack of SiO₂ on Si(110), by the molecule", "what_changes": "the molecule", "about": "These values are gathered from the members' own records, and the series may have further members that aren't given here. A pair of members is compared in the methods that have both. The methods disagree on it if two put it in opposite orders, each by more than any stated margin, and it's otherwise too close to tell if one is within that margin. Signs are counted likewise. A percentage is null where the mean size is within the margin. Agreement between methods doesn't show that they're right.", "quantities": [{"quantity": "the barrier from the start, in eV", "methods_and_checks": ["Plane-wave PAW DFT, with waves that fade out about a cutoff of 510 eV and end at 561, the one k-point (¼, ¼, ¼) and 0.01 eV of Gaussian smearing. A learned potential proposed each route, and r²SCAN and HSE06 each relaxed its ends and its elastic band, unless a member's note says otherwise. The other hybrids are single points on HSE06's path, and the other functionals on r²SCAN's. Each member has its own lowest route, so the partner atoms can differ, as well as what the series changes. A route has a start and an end. Each is this route's own local minimum, with the reactants or the products side by side, and their lowest form can lie well under it. A site alone was relaxed once from the clean stack's structure, with no search for lower forms. Against 10 measured activation energies of H₂'s reaction with dangling bonds and of the H's loss, with zero-point terms, HSE06 was 0.35 eV off on average (16% of their size). That missed our marks, but beat predicting no change between like cases. The others' mean misses were: HISS 0.36 eV (17%), r²SCAN 0.39 eV (18%). At the Si and Ge of a channel, its barriers counted from H₂ in the gas were on average 0.33 eV too low (21%), and its energies to free an H atom 0.48 eV too high (18%). Some of the measured barriers count from H₂ dissolved in the oxide, which could move that first error by 0.1 eV (6%) either way. Those are all in Si, SiGe, SiC or SiO₂, and no other material's, passivant's or step's energy was checked."], "members": [{"member": "HF", "note": "In HSE06 and r²SCAN the H that is given off ends bonded to Si11, and not as a free atom. In HSE06 and r²SCAN the program warned that an end may lie above its minimum, which would make the barrier from it too low. In HSE06 the path passes a well of at least 0.46 eV, so it is more than one step, and only one of its tops was climbed. In HSE06 the path dips at least 0.46 eV under its start on that side of the top, so the barrier from that dip is higher. In r²SCAN the path passes a well of at least 0.41 eV, so it is more than one step, and only one of its tops was climbed. In r²SCAN the path dips at least 0.41 eV under its start on that side of the top, so the barrier from that dip is higher.", "HSE06": 0.78, "HISS": 0.89, "LC-ωPBE": 0.86, "r²SCAN": 0.68, "r²SCAN+rVV10": 0.68, "RPBE": 0.6}, {"member": "H₂", "note": "In HSE06 the step between the relaxed ends differs from its name, as Si8–Si19 also breaks. In HSE06 the H that is given off ends bonded to Si8, and not as a free atom. In r²SCAN the H that is given off ends bonded to Si8 and Si19, and not as a free atom. The two paths differ in whether Si19–H233 changes, so some of the functionals' spread may come from that.", "HSE06": 0.96, "HISS": 1.07, "LC-ωPBE": 1.06, "r²SCAN": 1.0, "r²SCAN+rVV10": 1.0, "RPBE": 0.9}], "agreement": {"margin": 0.05, "all methods": {"on_each_member's_sign": {"agree": 2, "disagree": 0}, "on_each_pair's_order": {"agree": 1, "disagree": 0}}, "HISS against HSE06": {"on_each_member's_sign": {"agree": 2, "disagree": 0}, "on_each_pair's_order": {"agree": 1, "disagree": 0}, "mean_difference": 0.11, "mean_absolute_difference_as_percent_of_the_mean_size": 12.6, "mean_absolute_difference_in_changes_between_members_as_percent_of_their_mean_size": 0.0}, "LC-ωPBE against HSE06": {"on_each_member's_sign": {"agree": 2, "disagree": 0}, "on_each_pair's_order": {"agree": 1, "disagree": 0}, "mean_difference": 0.09, "mean_absolute_difference_as_percent_of_the_mean_size": 10.3, "mean_absolute_difference_in_changes_between_members_as_percent_of_their_mean_size": 11.1}, "r²SCAN against HSE06": {"on_each_member's_sign": {"agree": 2, "disagree": 0}, "on_each_pair's_order": {"agree": 1, "disagree": 0}, "mean_difference": -0.03, "mean_absolute_difference_as_percent_of_the_mean_size": 8.0, "mean_absolute_difference_in_changes_between_members_as_percent_of_their_mean_size": 77.8}, "r²SCAN+rVV10 against HSE06": {"on_each_member's_sign": {"agree": 2, "disagree": 0}, "on_each_pair's_order": {"agree": 1, "disagree": 0}, "mean_difference": -0.03, "mean_absolute_difference_as_percent_of_the_mean_size": 8.0, "mean_absolute_difference_in_changes_between_members_as_percent_of_their_mean_size": 77.8}, "RPBE against HSE06": {"on_each_member's_sign": {"agree": 2, "disagree": 0}, "on_each_pair's_order": {"agree": 1, "disagree": 0}, "mean_difference": -0.12, "mean_absolute_difference_as_percent_of_the_mean_size": 13.8, "mean_absolute_difference_in_changes_between_members_as_percent_of_their_mean_size": 66.7}}}, {"quantity": "the reverse barrier, in eV", "methods_and_checks": ["Plane-wave PAW DFT, with waves that fade out about a cutoff of 510 eV and end at 561, the one k-point (¼, ¼, ¼) and 0.01 eV of Gaussian smearing. A learned potential proposed each route, and r²SCAN and HSE06 each relaxed its ends and its elastic band, unless a member's note says otherwise. The other hybrids are single points on HSE06's path, and the other functionals on r²SCAN's. Each member has its own lowest route, so the partner atoms can differ, as well as what the series changes. A route has a start and an end. Each is this route's own local minimum, with the reactants or the products side by side, and their lowest form can lie well under it. A site alone was relaxed once from the clean stack's structure, with no search for lower forms. Against 10 measured activation energies of H₂'s reaction with dangling bonds and of the H's loss, with zero-point terms, HSE06 was 0.35 eV off on average (16% of their size). That missed our marks, but beat predicting no change between like cases. The others' mean misses were: HISS 0.36 eV (17%), r²SCAN 0.39 eV (18%). At the Si and Ge of a channel, its barriers counted from H₂ in the gas were on average 0.33 eV too low (21%), and its energies to free an H atom 0.48 eV too high (18%). Some of the measured barriers count from H₂ dissolved in the oxide, which could move that first error by 0.1 eV (6%) either way. Those are all in Si, SiGe, SiC or SiO₂, and no other material's, passivant's or step's energy was checked."], "members": [{"member": "HF", "note": "In HSE06 and r²SCAN the H that is given off ends bonded to Si11, and not as a free atom. In HSE06 and r²SCAN the program warned that an end may lie above its minimum, which would make the barrier from it too low. In HSE06 the path passes a well of at least 0.46 eV, so it is more than one step, and only one of its tops was climbed. In HSE06 the path dips at least 0.46 eV under its start on that side of the top, so the barrier from that dip is higher. In r²SCAN the path passes a well of at least 0.41 eV, so it is more than one step, and only one of its tops was climbed. In r²SCAN the path dips at least 0.41 eV under its start on that side of the top, so the barrier from that dip is higher.", "HSE06": 1.01, "HISS": 1.13, "LC-ωPBE": 1.14, "r²SCAN": 1.04, "r²SCAN+rVV10": 1.03, "RPBE": 0.93}, {"member": "H₂", "note": "In HSE06 the step between the relaxed ends differs from its name, as Si8–Si19 also breaks. In HSE06 the H that is given off ends bonded to Si8, and not as a free atom. In r²SCAN the H that is given off ends bonded to Si8 and Si19, and not as a free atom. The two paths differ in whether Si19–H233 changes, so some of the functionals' spread may come from that.", "HSE06": 0.61, "HISS": 0.64, "LC-ωPBE": 0.53, "r²SCAN": 0.65, "r²SCAN+rVV10": 0.65, "RPBE": 0.69}, {"member": "H₂O", "note": "In HSE06 and r²SCAN the step between the relaxed ends differs from its name, as Si8–O232 is bonded at both ends. In HSE06 and r²SCAN the H that is given off ends bonded to Si19, and not as a free atom. In r²SCAN another route's end, with the products placed otherwise, lies 0.13 eV under this one's, so the barrier from there is that much higher.", "HSE06": 0.56, "HISS": 0.63, "LC-ωPBE": 0.57, "r²SCAN": 0.59, "r²SCAN+rVV10": 0.57, "RPBE": 0.51}], "agreement": {"margin": 0.05, "all methods": {"on_each_member's_sign": {"agree": 3, "disagree": 0}, "on_each_pair's_order": {"agree": 2, "disagree": 0, "too_close_to_tell": 1}}, "HISS against HSE06": {"on_each_member's_sign": {"agree": 3, "disagree": 0}, "on_each_pair's_order": {"agree": 2, "disagree": 0, "too_close_to_tell": 1}, "mean_difference": 0.0733, "mean_absolute_difference_as_percent_of_the_mean_size": 10.1, "mean_absolute_difference_in_changes_between_members_as_percent_of_their_mean_size": 20.0}, "LC-ωPBE against HSE06": {"on_each_member's_sign": {"agree": 3, "disagree": 0}, "on_each_pair's_order": {"agree": 2, "disagree": 0, "too_close_to_tell": 1}, "mean_difference": 0.02, "mean_absolute_difference_as_percent_of_the_mean_size": 10.1, "mean_absolute_difference_in_changes_between_members_as_percent_of_their_mean_size": 46.7}, "r²SCAN against HSE06": {"on_each_member's_sign": {"agree": 3, "disagree": 0}, "on_each_pair's_order": {"agree": 2, "disagree": 0, "too_close_to_tell": 1}, "mean_difference": 0.0333, "mean_absolute_difference_as_percent_of_the_mean_size": 4.6, "mean_absolute_difference_in_changes_between_members_as_percent_of_their_mean_size": 2.2}, "r²SCAN+rVV10 against HSE06": {"on_each_member's_sign": {"agree": 3, "disagree": 0}, "on_each_pair's_order": {"agree": 2, "disagree": 0, "too_close_to_tell": 1}, "mean_difference": 0.0233, "mean_absolute_difference_as_percent_of_the_mean_size": 3.2, "mean_absolute_difference_in_changes_between_members_as_percent_of_their_mean_size": 6.7}, "RPBE against HSE06": {"on_each_member's_sign": {"agree": 3, "disagree": 0}, "on_each_pair's_order": {"agree": 2, "disagree": 0, "too_close_to_tell": 1}, "mean_difference": -0.0167, "mean_absolute_difference_as_percent_of_the_mean_size": 9.6, "mean_absolute_difference_in_changes_between_members_as_percent_of_their_mean_size": 35.6}}}, {"quantity": "the reaction energy, in eV", "methods_and_checks": ["Plane-wave PAW DFT, with waves that fade out about a cutoff of 510 eV and end at 561, the one k-point (¼, ¼, ¼) and 0.01 eV of Gaussian smearing. A learned potential proposed each route, and r²SCAN and HSE06 each relaxed its ends and its elastic band, unless a member's note says otherwise. The other hybrids are single points on HSE06's path, and the other functionals on r²SCAN's. Each member has its own lowest route, so the partner atoms can differ, as well as what the series changes. A route has a start and an end. Each is this route's own local minimum, with the reactants or the products side by side, and their lowest form can lie well under it. A site alone was relaxed once from the clean stack's structure, with no search for lower forms. Against 10 measured activation energies of H₂'s reaction with dangling bonds and of the H's loss, with zero-point terms, HSE06 was 0.35 eV off on average (16% of their size). That missed our marks, but beat predicting no change between like cases. The others' mean misses were: HISS 0.36 eV (17%), r²SCAN 0.39 eV (18%). At the Si and Ge of a channel, its barriers counted from H₂ in the gas were on average 0.33 eV too low (21%), and its energies to free an H atom 0.48 eV too high (18%). Some of the measured barriers count from H₂ dissolved in the oxide, which could move that first error by 0.1 eV (6%) either way. Those are all in Si, SiGe, SiC or SiO₂, and no other material's, passivant's or step's energy was checked."], "members": [{"member": "HF", "note": "In HSE06 and r²SCAN the H that is given off ends bonded to Si11, and not as a free atom. In HSE06 and r²SCAN the program warned that an end may lie above its minimum, which would make the barrier from it too low. In HSE06 the path passes a well of at least 0.46 eV, so it is more than one step, and only one of its tops was climbed. In HSE06 the path dips at least 0.46 eV under its start on that side of the top, so the barrier from that dip is higher. In r²SCAN the path passes a well of at least 0.41 eV, so it is more than one step, and only one of its tops was climbed. In r²SCAN the path dips at least 0.41 eV under its start on that side of the top, so the barrier from that dip is higher.", "HSE06": -0.23, "HISS": -0.24, "LC-ωPBE": -0.28, "r²SCAN": -0.36, "r²SCAN+rVV10": -0.36, "RPBE": -0.33}, {"member": "H₂", "note": "In HSE06 the step between the relaxed ends differs from its name, as Si8–Si19 also breaks. In HSE06 the H that is given off ends bonded to Si8, and not as a free atom. In r²SCAN the H that is given off ends bonded to Si8 and Si19, and not as a free atom. The two paths differ in whether Si19–H233 changes, so some of the functionals' spread may come from that.", "HSE06": 0.35, "HISS": 0.44, "LC-ωPBE": 0.53, "r²SCAN": 0.34, "r²SCAN+rVV10": 0.35, "RPBE": 0.2}], "agreement": {"margin": 0.05, "all methods": {"on_each_member's_sign": {"agree": 2, "disagree": 0}, "on_each_pair's_order": {"agree": 1, "disagree": 0}}, "HISS against HSE06": {"on_each_member's_sign": {"agree": 2, "disagree": 0}, "on_each_pair's_order": {"agree": 1, "disagree": 0}, "mean_difference": 0.04, "mean_absolute_difference_as_percent_of_the_mean_size": 17.2, "mean_absolute_difference_in_changes_between_members_as_percent_of_their_mean_size": 17.2}, "LC-ωPBE against HSE06": {"on_each_member's_sign": {"agree": 2, "disagree": 0}, "on_each_pair's_order": {"agree": 1, "disagree": 0}, "mean_difference": 0.065, "mean_absolute_difference_as_percent_of_the_mean_size": 39.7, "mean_absolute_difference_in_changes_between_members_as_percent_of_their_mean_size": 39.7}, "r²SCAN against HSE06": {"on_each_member's_sign": {"agree": 2, "disagree": 0}, "on_each_pair's_order": {"agree": 1, "disagree": 0}, "mean_difference": -0.07, "mean_absolute_difference_as_percent_of_the_mean_size": 24.1, "mean_absolute_difference_in_changes_between_members_as_percent_of_their_mean_size": 20.7}, "r²SCAN+rVV10 against HSE06": {"on_each_member's_sign": {"agree": 2, "disagree": 0}, "on_each_pair's_order": {"agree": 1, "disagree": 0}, "mean_difference": -0.065, "mean_absolute_difference_as_percent_of_the_mean_size": 22.4, "mean_absolute_difference_in_changes_between_members_as_percent_of_their_mean_size": 22.4}, "RPBE against HSE06": {"on_each_member's_sign": {"agree": 2, "disagree": 0}, "on_each_pair's_order": {"agree": 1, "disagree": 0}, "mean_difference": -0.125, "mean_absolute_difference_as_percent_of_the_mean_size": 43.1, "mean_absolute_difference_in_changes_between_members_as_percent_of_their_mean_size": 8.6}}}, {"quantity": "the top's height over the separated reactants, with the site neutral, any molecule in the gas and any carrier at the band edge of Si, in eV", "methods_and_checks": ["Plane-wave PAW DFT, with waves that fade out about a cutoff of 510 eV and end at 561, the one k-point (¼, ¼, ¼) and 0.01 eV of Gaussian smearing. A learned potential proposed each route, and r²SCAN and HSE06 each relaxed its ends and its elastic band, unless a member's note says otherwise. The other hybrids are single points on HSE06's path, and the other functionals on r²SCAN's. Each member has its own lowest route, so the partner atoms can differ, as well as what the series changes. A route has a start and an end. Each is this route's own local minimum, with the reactants or the products side by side, and their lowest form can lie well under it. A site alone was relaxed once from the clean stack's structure, with no search for lower forms. Against 10 measured activation energies of H₂'s reaction with dangling bonds and of the H's loss, with zero-point terms, HSE06 was 0.35 eV off on average (16% of their size). That missed our marks, but beat predicting no change between like cases. The others' mean misses were: HISS 0.36 eV (17%), r²SCAN 0.39 eV (18%). At the Si and Ge of a channel, its barriers counted from H₂ in the gas were on average 0.33 eV too low (21%), and its energies to free an H atom 0.48 eV too high (18%). Some of the measured barriers count from H₂ dissolved in the oxide, which could move that first error by 0.1 eV (6%) either way. Those are all in Si, SiGe, SiC or SiO₂, and no other material's, passivant's or step's energy was checked."], "members": [{"member": "HF", "note": "In HSE06 and r²SCAN the H that is given off ends bonded to Si11, and not as a free atom. In HSE06 and r²SCAN the program warned that an end may lie above its minimum, which would make the barrier from it too low. In HSE06 the path passes a well of at least 0.46 eV, so it is more than one step, and only one of its tops was climbed. In HSE06 the path dips at least 0.46 eV under its start on that side of the top, so the barrier from that dip is higher. In r²SCAN the path passes a well of at least 0.41 eV, so it is more than one step, and only one of its tops was climbed. In r²SCAN the path dips at least 0.41 eV under its start on that side of the top, so the barrier from that dip is higher.", "HSE06": 1.23, "HISS": 1.32, "LC-ωPBE": 1.36, "r²SCAN": 0.95, "r²SCAN+rVV10": 0.79, "RPBE": 1.48}, {"member": "H₂", "note": "In HSE06 the step between the relaxed ends differs from its name, as Si8–Si19 also breaks. In HSE06 the H that is given off ends bonded to Si8, and not as a free atom. In r²SCAN the H that is given off ends bonded to Si8 and Si19, and not as a free atom. The two paths differ in whether Si19–H233 changes, so some of the functionals' spread may come from that.", "HSE06": 1.49, "HISS": 1.54, "LC-ωPBE": 1.57, "r²SCAN": 1.47, "r²SCAN+rVV10": 1.38, "RPBE": 1.76}, {"member": "H₂O", "note": "In HSE06 and r²SCAN the step between the relaxed ends differs from its name, as Si8–O232 is bonded at both ends. In HSE06 and r²SCAN the H that is given off ends bonded to Si19, and not as a free atom. In r²SCAN another route's end, with the products placed otherwise, lies 0.13 eV under this one's, so the barrier from there is that much higher.", "HSE06": 1.33, "HISS": 1.38, "LC-ωPBE": 1.4, "r²SCAN": 1.06, "r²SCAN+rVV10": 0.85, "RPBE": 1.72}], "agreement": {"margin": 0.05, "all methods": {"on_each_member's_sign": {"agree": 3, "disagree": 0}, "on_each_pair's_order": {"agree": 1, "disagree": 0, "too_close_to_tell": 2}}, "HISS against HSE06": {"on_each_member's_sign": {"agree": 3, "disagree": 0}, "on_each_pair's_order": {"agree": 3, "disagree": 0}, "mean_difference": 0.0633, "mean_absolute_difference_as_percent_of_the_mean_size": 4.7, "mean_absolute_difference_in_changes_between_members_as_percent_of_their_mean_size": 15.4}, "LC-ωPBE against HSE06": {"on_each_member's_sign": {"agree": 3, "disagree": 0}, "on_each_pair's_order": {"agree": 2, "disagree": 0, "too_close_to_tell": 1}, "mean_difference": 0.0933, "mean_absolute_difference_as_percent_of_the_mean_size": 6.9, "mean_absolute_difference_in_changes_between_members_as_percent_of_their_mean_size": 23.1}, "r²SCAN against HSE06": {"on_each_member's_sign": {"agree": 3, "disagree": 0}, "on_each_pair's_order": {"agree": 3, "disagree": 0}, "mean_difference": -0.19, "mean_absolute_difference_as_percent_of_the_mean_size": 14.1, "mean_absolute_difference_in_changes_between_members_as_percent_of_their_mean_size": 100.0}, "r²SCAN+rVV10 against HSE06": {"on_each_member's_sign": {"agree": 3, "disagree": 0}, "on_each_pair's_order": {"agree": 3, "disagree": 0}, "mean_difference": -0.343, "mean_absolute_difference_as_percent_of_the_mean_size": 25.4, "mean_absolute_difference_in_changes_between_members_as_percent_of_their_mean_size": 142.3}, "RPBE against HSE06": {"on_each_member's_sign": {"agree": 3, "disagree": 0}, "on_each_pair's_order": {"agree": 2, "disagree": 0, "too_close_to_tell": 1}, "mean_difference": 0.303, "mean_absolute_difference_as_percent_of_the_mean_size": 22.5, "mean_absolute_difference_in_changes_between_members_as_percent_of_their_mean_size": 53.8}}}, {"quantity": "the reaction energy between the separated reactants and products, in eV", "methods_and_checks": ["Plane-wave PAW DFT, with waves that fade out about a cutoff of 510 eV and end at 561, the one k-point (¼, ¼, ¼) and 0.01 eV of Gaussian smearing. A learned potential proposed each route, and r²SCAN and HSE06 each relaxed its ends and its elastic band, unless a member's note says otherwise. The other hybrids are single points on HSE06's path, and the other functionals on r²SCAN's. Each member has its own lowest route, so the partner atoms can differ, as well as what the series changes. A route has a start and an end. Each is this route's own local minimum, with the reactants or the products side by side, and their lowest form can lie well under it. A site alone was relaxed once from the clean stack's structure, with no search for lower forms. Against 10 measured activation energies of H₂'s reaction with dangling bonds and of the H's loss, with zero-point terms, HSE06 was 0.35 eV off on average (16% of their size). That missed our marks, but beat predicting no change between like cases. The others' mean misses were: HISS 0.36 eV (17%), r²SCAN 0.39 eV (18%). At the Si and Ge of a channel, its barriers counted from H₂ in the gas were on average 0.33 eV too low (21%), and its energies to free an H atom 0.48 eV too high (18%). Some of the measured barriers count from H₂ dissolved in the oxide, which could move that first error by 0.1 eV (6%) either way. Those are all in Si, SiGe, SiC or SiO₂, and no other material's, passivant's or step's energy was checked."], "members": [{"member": "HF", "note": "In HSE06 and r²SCAN the H that is given off ends bonded to Si11, and not as a free atom. In HSE06 and r²SCAN the program warned that an end may lie above its minimum, which would make the barrier from it too low. In HSE06 the path passes a well of at least 0.46 eV, so it is more than one step, and only one of its tops was climbed. In HSE06 the path dips at least 0.46 eV under its start on that side of the top, so the barrier from that dip is higher. In r²SCAN the path passes a well of at least 0.41 eV, so it is more than one step, and only one of its tops was climbed. In r²SCAN the path dips at least 0.41 eV under its start on that side of the top, so the barrier from that dip is higher.", "HSE06": 0.6, "HISS": 0.49, "LC-ωPBE": 0.46, "r²SCAN": 0.49, "r²SCAN+rVV10": 0.4, "RPBE": 0.92}, {"member": "H₂", "note": "In HSE06 the step between the relaxed ends differs from its name, as Si8–Si19 also breaks. In HSE06 the H that is given off ends bonded to Si8, and not as a free atom. In r²SCAN the H that is given off ends bonded to Si8 and Si19, and not as a free atom. The two paths differ in whether Si19–H233 changes, so some of the functionals' spread may come from that.", "HSE06": 1.17, "HISS": 1.1, "LC-ωPBE": 1.04, "r²SCAN": 1.29, "r²SCAN+rVV10": 1.26, "RPBE": 1.42}], "agreement": {"margin": 0.05, "all methods": {"on_each_member's_sign": {"agree": 2, "disagree": 0}, "on_each_pair's_order": {"agree": 1, "disagree": 0}}, "HISS against HSE06": {"on_each_member's_sign": {"agree": 2, "disagree": 0}, "on_each_pair's_order": {"agree": 1, "disagree": 0}, "mean_difference": -0.09, "mean_absolute_difference_as_percent_of_the_mean_size": 10.2, "mean_absolute_difference_in_changes_between_members_as_percent_of_their_mean_size": 7.0}, "LC-ωPBE against HSE06": {"on_each_member's_sign": {"agree": 2, "disagree": 0}, "on_each_pair's_order": {"agree": 1, "disagree": 0}, "mean_difference": -0.135, "mean_absolute_difference_as_percent_of_the_mean_size": 15.3, "mean_absolute_difference_in_changes_between_members_as_percent_of_their_mean_size": 1.8}, "r²SCAN against HSE06": {"on_each_member's_sign": {"agree": 2, "disagree": 0}, "on_each_pair's_order": {"agree": 1, "disagree": 0}, "mean_difference": 0.005, "mean_absolute_difference_as_percent_of_the_mean_size": 13.0, "mean_absolute_difference_in_changes_between_members_as_percent_of_their_mean_size": 40.4}, "r²SCAN+rVV10 against HSE06": {"on_each_member's_sign": {"agree": 2, "disagree": 0}, "on_each_pair's_order": {"agree": 1, "disagree": 0}, "mean_difference": -0.055, "mean_absolute_difference_as_percent_of_the_mean_size": 16.4, "mean_absolute_difference_in_changes_between_members_as_percent_of_their_mean_size": 50.9}, "RPBE against HSE06": {"on_each_member's_sign": {"agree": 2, "disagree": 0}, "on_each_pair's_order": {"agree": 1, "disagree": 0}, "mean_difference": 0.285, "mean_absolute_difference_as_percent_of_the_mean_size": 32.2, "mean_absolute_difference_in_changes_between_members_as_percent_of_their_mean_size": 12.3}}}]}